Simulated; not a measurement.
{"formula": "CaAgAuGa2", "space_group": "Imm2", "property": "Bader charges", "method": {"name": "r²SCAN, with Bader's analysis of the density", "program": "our DFT code", "known_error": "In our tests on over 100 crystals, our DFT code's and VASP's mean charges of an element differed by 0.01 e in the median, and by about 0.3 e at most, in perchlorates, where our DFT code's match a calculation with all the electrons."}, "notes": ["Sites are numbered by element in the order of the structure's list, and are given only where an element's atoms differ by 0.05 e or more.", "A Bader charge is not an oxidation state: in a salt it's usually smaller, and in an alloy it also counts how the atoms share the space.", "Our own script averages the atoms' charges, and gives any maximum of the density on a bond between two like atoms of a non-metal or metalloid to those atoms.", "Electrons between the atoms, as in an electride, count as an atom's unless the density has a maximum there.", "The values leave out spin–orbit coupling."], "structure": {"cell": {"a": 4.209, "b": 4.337, "c": 11.246}, "sites": [["Ca", "2a", 0, 0, 0], ["Ag", "2b", 0, 0.5, 0.2624], ["Au", "2a", 0, 0, 0.6018], ["Ga", "2a", 0, 0, 0.3806], ["Ga", "2b", 0, 0.5, 0.7423]], "relaxed_in": "r²SCAN", "starting_structure": "a calculated one from the Alexandria database"}, "values": {"mean_charges_e": {"Ca": 1.46, "Ag": -0.33, "Au": -1.1, "Ga": -0.01}, "charges_of_unlike_sites_e": {"Ga1": -0.1, "Ga2": 0.07}, "mean_basin_volumes_Å3": {"Ca": 14.6, "Ag": 21.5, "Au": 28.1, "Ga": 19.2}}, "ground_state": {"method": "r²SCAN", "program": "our DFT code", "energy_above_hull_meV_per_atom": 63, "magnetic_order": "none"}, "run_times": {"this_property": ["Our DFT code, r²SCAN single point with Bader charges (5 atoms, 864 k-points): 38 s on 4 vCPUs (AMD EPYC)."]}}